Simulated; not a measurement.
{"subject": "Diffusion of one Ni adatom at a close-packed step of Nb(110)", "series": ["Adatoms at a close-packed step of Nb(110), in which the adatom changes", "Ni adatoms at a close-packed step of metals' bcc (110) faces, in which the substrate's metal changes"], "substrate": "The cell has Nb₈₀ and one adatom, in 11.33 × 12.24 Å at 90°, and is 25.0 Å high. It was cut from the bcc crystal (a = 3.271 Å in PBEsol), with close-packed rows along x, and its lowest 40 atoms are held. The slab is the vicinal (5 4 1) face, whose straight steps have no kinks and lie only four or five rows apart. The clean slab was relaxed in each semilocal method, also from one random shake, which found nothing lower by over 0.02 eV. No other reconstruction was tried, whatever the real face does.", "method": {"PBEsol": "Plane-wave PAW in the DFT code, with a cutoff of 420 eV (the middle of a smooth one), 3 × 3 k-points centred on Γ, Gaussian smearing of 0.15 eV extrapolated to zero, and a dipole correction. Sites and saddles were run without spin, unless a test of each found a lower magnetic state. Each site and saddle is converged to 0.03 eV/Å on DFT's own forces, and each saddle's DFT curvature along its path is negative or nearly zero, unless a doubt says otherwise. Forces had an SCF tolerance of 1e-6 eV an atom, which is looser than the default. Each energy had the default, and the program's search for lower electronic states. In a magnetic slab that search keeps the order of the slab's moments.", "r²SCAN+rVV10": "Converged in the same way at its own lattice constant (+0.7%), with a cutoff of 510 eV. Its points began at PBEsol's, and it had no search of its own for other sites or paths.", "RPBE": "Converged in the same way at its own lattice constant (+1.8%), with a cutoff of 420 eV. Its points began at PBEsol's, and it had no search of its own for other sites or paths.", "search": "The learned potential PET-OMat-S v1.0.0 and then PET-OMAD-S v1.0.0, corrected to this case's 33 PBEsol points, proposed the structures. From 26 unlike places it found 4 sites and traced 5 paths between sites, and 2 exchanges with one surface atom, of which DFT followed the lowest if it came within about 0.6 eV of the hops. Every energy here is DFT's, but which sites a saddle joins, and the stability of each point in other directions, rest on that corrected potential.", "left_out": "The energies have no zero-point or thermal part, and no spin–orbit coupling. The cell is neutral, and the surface has no defects but those named."}, "known_errors": ["Against 5 measured barriers along steps, r²SCAN+rVV10's median error is 35% (0.27 eV), and against 10 measured Ehrlich–Schwoebel barriers it is 0.15 eV (120% of their mean size), with 0.68 eV the worst. PBEsol's are 39% and 136%, and RPBE's 30% and 98%. Always guessing the median measured value would err by 18% and 0.05 eV (44%), so both miss our marks. It was noticed afterwards that one measured descent probably counts from a trap at the step's brink. Counted so, r²SCAN+rVV10's median error falls to 0.10 eV (85%), which still misses. Real steps have kinks, at which descent can be easier. On flat faces, mostly of metals, r²SCAN+rVV10's barriers have a median error of 26% against 87 measurements, which misses our mark of 20%.", "Against 26 measured adsorption energies of metal atoms, nearly all on metals, r²SCAN+rVV10's median error is 26% (0.53 eV; always guessing the measured median gives 15%), and it binds too strongly in 21. That misses our mark of 10%.", "A harder search from other starts, begun on another potential, was made for 7 random cases of this sort (1 slower one had not ended, and may do worse). It changed none of 27 barriers by over 0.03 eV, and 1 more had a value in only one of the searches. Rearranged structures are only met by chance, and it met one over 0.1 eV below the usual search's lowest in none of those cases.", "In 4 random cases at steps, one more layer with a finer k-mesh and more vacuum changed barriers by a mean of 0.02 eV (4% of their mean size) and at most 0.05 eV, and adsorption energies by a mean of 0.01 eV (1% or less of their mean size) and at most 0.01 eV. It changed one case's Ehrlich–Schwoebel barriers by more, from +0.09 to -0.06 eV by a hop, and from -0.07 to -0.16 by exchange. Wider terraces weren't tried. "], "meanings": "An adsorption energy is from the clean slab and the free atom, and is negative where the atom binds. The terrace's hop runs along the step, between the first and second rows behind the edge's own. A barrier for descending counts from the lowest site at the brink, or from the terrace's if the brink has none. An Ehrlich–Schwoebel barrier is the descent's saddle less that of the terrace's hop. In an exchange the adatom takes the place of an atom of the edge, and pushes it out to the step's foot. Exchange on the terrace and along the foot isn't covered, though on some (100) faces it is the terrace's easier move.", "doubts": ["Some of these results are doubtful; see the notes after them."], "energies_eV": {"barrier for hopping on the terrace": {"PBEsol": 0.41, "r²SCAN+rVV10": 0.406, "RPBE": 0.377}, "barrier for hopping along the step's foot": {"PBEsol": 0.442, "r²SCAN+rVV10": 0.427, "RPBE": 0.401}, "barrier for descending by a hop": {"PBEsol": 1.048, "r²SCAN+rVV10": 1.057, "RPBE": 0.918}, "Ehrlich–Schwoebel barrier, by a hop": {"PBEsol": 0.737, "r²SCAN+rVV10": 0.786, "RPBE": 0.637}, "barrier for descending by exchange": {"PBEsol": 0.51, "r²SCAN+rVV10": 0.408, "RPBE": 0.618}, "Ehrlich–Schwoebel barrier, by exchange": {"PBEsol": 0.199, "r²SCAN+rVV10": 0.137, "RPBE": 0.337}, "energy at the step's foot, from the terrace": {"PBEsol": -0.592, "r²SCAN+rVV10": -0.563, "RPBE": -0.445}, "adsorption energy at the step's foot": {"PBEsol": -5.732, "r²SCAN+rVV10": -5.032, "RPBE": -4.564}}, "agreement_between_methods": ["The barrier for hopping along the step's foot spans 0.041 eV among these 3 methods, or 10% of their mean size.", "The adsorption energy at the step's foot spans 1.168 eV among these 3 methods, or 23% of their mean size.", "Of descent by a hop and descent by exchange, descent by exchange is lower in PBEsol, r²SCAN+rVV10 and RPBE.", "They agree on the sign of each energy that more than one of them gives."], "rates_per_second": {"about": "At 25, 100, 250 and 400 °C, for crossing one copy of that saddle from the site that its barrier counts from, by transition-state theory with no tunnelling or recrossing. Every method takes PBEsol's prefactors, which treat the adatom alone, on a held slab, as a quantum harmonic oscillator. The prefactors haven't been checked against measurements, and an error of 0.1 eV in a barrier changes a rate 49-fold at 25 °C and 5.6-fold at 400 °C.", "hopping on the terrace": {"prefactor": "1.7e12, 1.7e12, 1.7e12, 1.7e12 (from vibrations of 1.7, 4.0 and 6.4 THz at the site, and 3.9 and 6.5 THz across the saddle)", "PBEsol": "2.0e5, 5.0e6, 1.9e8, 1.5e9", "r²SCAN+rVV10": "2.4e5, 5.7e6, 2.1e8, 1.6e9", "RPBE": "7.3e5, 1.4e7, 4.0e8, 2.6e9", "fastest_over_slowest": "3.6, 2.8, 2.1, 1.8"}, "hopping along the step's foot": {"prefactor": "2.9e12, 2.9e12, 2.8e12, 2.8e12 (from vibrations of 2.8, 3.3 and 6.1 THz at the site, and 3.2 and 6.3 THz across the saddle)", "PBEsol": "9.7e4, 3.1e6, 1.6e8, 1.4e9", "r²SCAN+rVV10": "1.7e5, 4.9e6, 2.2e8, 1.8e9", "RPBE": "4.8e5, 1.1e7, 3.9e8, 2.8e9", "fastest_over_slowest": "4.9, 3.6, 2.5, 2"}, "descending by a hop": {"prefactor": "1.9e12, 1.9e12, 1.9e12, 1.9e12 (from vibrations of 1.8, 3.9 and 6.4 THz at the site, and 3.7 and 6.3 THz across the saddle)", "PBEsol": "3.7e-6, 1.3e-2, 1.5e2, 2.7e4", "r²SCAN+rVV10": "2.6e-6, 1.0e-2, 1.3e2, 2.3e4", "RPBE": "5.9e-4, 7.7e-1, 2.8e3, 2.6e5", "fastest_over_slowest": "2.2e2, 75, 22, 11"}, "descending by exchange": {"prefactor": "1.7e12, 1.7e12, 1.7e12, 1.7e12 (assumed to be that for hopping on the terrace, so these rates may be tenfold off or more)", "PBEsol": "4.1e3, 2.2e5, 2.1e7, 2.6e8", "r²SCAN+rVV10": "2.2e5, 5.3e6, 2.0e8, 1.5e9", "RPBE": "6.2e1, 7.8e3, 1.9e6, 4.1e7", "fastest_over_slowest": "3.5e3, 6.9e2, 1.1e2, 37"}}, "sites_and_saddles_in_PBEsol": {"terrace site": {"nearest_neighbours_A": "2 Nb at 2.42, 1 Nb at 2.79, 1 Nb at 2.85", "distance_beyond_the_edge's_row_A": -3.87, "height_over_the_edge's_row_A": 1.85, "most_displaced_atom_of_the_slab": "Nb, by 0.09 Å", "adatom's_Bader_charge_e": -0.58, "adatom's_Hirshfeld_moment_muB": 0.0, "change_in_the_work_function_eV": -0.08, "atoms_around_the_adatom_A": "Ni 0.00 0.00 0.00; Nb 1.01 0.99 -1.96; Nb -0.94 -1.68 -1.47; Nb -1.81 0.95 -1.90; Nb 1.86 -1.62 -1.44; Nb 0.02 -0.75 -3.92"}, "saddle on the terrace": {"energy_over_the_terrace_site_eV": 0.41, "nearest_neighbours_A": "2 Nb at 2.37", "distance_beyond_the_edge's_row_A": -3.83, "height_over_the_edge's_row_A": 1.87, "most_displaced_atom_of_the_slab": "Nb, by 0.20 Å", "adatom's_Bader_charge_e": -0.56, "adatom's_Hirshfeld_moment_muB": 0.0, "change_in_the_work_function_eV": -0.08, "adatom's_rough_share_of_the_motion_along_the_path": 0.96, "atoms_around_the_adatom_A": "Ni 0.00 0.00 0.00; Nb 0.50 -1.72 -1.54; Nb -0.50 1.08 -2.05; Nb -2.27 -1.58 -1.43; Nb 2.29 0.97 -1.89; Nb 3.30 -1.66 -1.49; Nb -3.29 1.03 -1.98"}, "site at the brink": {"energy_over_the_terrace_site_eV": 0.099, "nearest_neighbours_A": "1 Nb at 2.40, 1 Nb at 2.43, 1 Nb at 2.79, 1 Nb at 2.81", "distance_beyond_the_edge's_row_A": -1.17, "height_over_the_edge's_row_A": 1.8, "most_displaced_atom_of_the_slab": "Nb, by 0.12 Å", "adatom's_Bader_charge_e": -0.58, "adatom's_Hirshfeld_moment_muB": 0.0, "change_in_the_work_function_eV": -0.03, "atoms_around_the_adatom_A": "Ni 0.00 0.00 0.00; Nb -0.88 -1.61 -1.55; Nb 1.00 1.04 -1.95; Nb -1.82 0.99 -1.88; Nb 1.92 -1.43 -1.47; Nb 0.07 -0.76 -3.91"}, "saddle of the descent by a hop": {"energy_over_the_terrace_site_eV": 1.147, "nearest_neighbours_A": "1 Nb at 2.36, 1 Nb at 2.37", "distance_beyond_the_edge's_row_A": 0.89, "height_over_the_edge's_row_A": 1.6, "most_displaced_atom_of_the_slab": "Nb, by 0.08 Å", "adatom's_Bader_charge_e": -0.47, "adatom's_Hirshfeld_moment_muB": 0.0, "change_in_the_work_function_eV": 0.01, "adatom's_rough_share_of_the_motion_along_the_path": 0.92, "atoms_around_the_adatom_A": "Ni 0.00 0.00 0.00; Nb 1.46 0.58 -1.76; Nb -1.50 0.56 -1.75; Nb 0.45 -1.33 -3.44; Nb 0.44 3.07 -2.09; Nb -0.47 1.31 -4.07"}, "saddle of the descent by exchange": {"energy_over_the_terrace_site_eV": 0.609, "nearest_neighbours_A": "1 Nb at 2.28, 1 Nb at 2.40, 1 Nb at 2.57", "distance_beyond_the_edge's_row_A": -0.8, "height_over_the_edge's_row_A": 0.62, "most_displaced_atom_of_the_slab": "Nb, by 1.38 Å, with its neighbours 1 Ni at 2.28, 1 Nb at 2.45, 1 Nb at 2.66 Å", "adatom's_Bader_charge_e": -0.82, "adatom's_Hirshfeld_moment_muB": 0.0, "change_in_the_work_function_eV": 0.03, "adatom's_rough_share_of_the_motion_along_the_path": 0.63, "atoms_around_the_adatom_A": "Ni 0.00 0.00 0.00; Nb 0.06 -2.25 -0.36; Nb -1.26 1.83 -0.91; Nb 1.77 1.67 -0.84; Nb 0.75 -0.20 -2.63; Nb 2.72 -0.91 -0.42; Nb -2.94 -0.80 -0.48; Nb -2.08 -0.13 -2.78; Nb -1.20 -2.89 -2.36; Nb 1.82 -2.85 -2.25; Nb -0.18 2.51 -3.27"}, "site at the step's foot": {"energy_over_the_terrace_site_eV": -0.592, "nearest_neighbours_A": "1 Nb at 2.36, 1 Nb at 2.63, 1 Nb at 2.64, 1 Nb at 2.72", "distance_beyond_the_edge's_row_A": 2.52, "height_over_the_edge's_row_A": -0.3, "most_displaced_atom_of_the_slab": "Nb, by 0.12 Å", "adatom's_Bader_charge_e": -0.69, "adatom's_Hirshfeld_moment_muB": 0.0, "change_in_the_work_function_eV": 0.03, "atoms_around_the_adatom_A": "Ni 0.00 0.00 0.00; Nb 1.03 0.65 -2.02; Nb -0.83 -2.03 -1.45; Nb -0.86 2.49 -0.12; Nb -1.85 0.63 -1.89; Nb 1.88 2.42 -0.18; Nb 1.97 -1.99 -1.43; Nb 0.07 -1.10 -3.95; Nb 0.04 3.27 -2.54"}, "saddle along the step's foot": {"energy_over_the_terrace_site_eV": -0.151, "nearest_neighbours_A": "1 Nb at 2.31, 1 Nb at 2.57, 1 Nb at 2.65", "distance_beyond_the_edge's_row_A": 2.6, "height_over_the_edge's_row_A": -0.27, "most_displaced_atom_of_the_slab": "Nb, by 0.19 Å", "adatom's_Bader_charge_e": -0.65, "adatom's_Hirshfeld_moment_muB": 0.0, "change_in_the_work_function_eV": 0.04, "adatom's_rough_share_of_the_motion_along_the_path": 0.92, "atoms_around_the_adatom_A": "Ni 0.00 0.00 0.00; Nb -0.45 0.77 -2.13; Nb 0.64 -1.98 -1.52; Nb 0.52 2.59 -0.19; Nb 2.40 0.70 -1.89; Nb -2.12 -1.90 -1.45; Nb -2.23 2.56 -0.22; Nb -3.25 0.71 -1.98"}}, "clean_surface": {"work_function_eV": {"PBEsol": 4.31, "r²SCAN+rVV10": 4.35, "RPBE": 4.05}, "largest_Hirshfeld_moment_of_an_atom_muB": {"PBEsol": 0.0, "r²SCAN+rVV10": 0.54, "RPBE": 0.13}}, "free_atom": {"moment_muB": {"PBEsol": 2.0, "r²SCAN+rVV10": 2.0, "RPBE": 2.0}}, "notes_on_the_results": {"doubts": ["For the site at the step's foot, the program warned in r²SCAN+rVV10 that it couldn't confirm the electronic state as the lowest.", "The clean slab is magnetic in r²SCAN+rVV10 (up to 0.54 μB on an atom) and RPBE (up to 0.13 μB on an atom), but not in PBEsol. That magnetism may be an error of the functional, which its values then carry."]}, "run_times": ["r²SCAN+rVV10 relaxation of a bulk metal in the DFT code (1 atoms): 10 s on 8 vCPUs (AMD EPYC).", "r²SCAN+rVV10 relaxation of a clean slab (80 atoms): 3,319 s on 16 vCPUs (AMD EPYC).", "PBEsol relaxation of a bulk metal in the DFT code (1 atoms): 8 s on 8 vCPUs (AMD EPYC).", "PBEsol relaxation of a clean slab, 2 runs (80 atoms): 284 to 636 s each on 16 vCPUs (AMD EPYC).", "search for sites and paths on the learned potential PET-OMat-S v1.0.0 (81 atoms): 164 s on 8 vCPUs (Intel Xeon).", "PBEsol single points that steer the search in the DFT code, 7 runs (81 atoms): 13 to 24 s each on one H100.", "search for sites and paths on the learned potential PET-OMAD-S v1.0.0, corrected to the DFT points so far, 3 runs (81 atoms): 155 to 394 s each on 8 vCPUs (AMD EPYC, Intel Xeon).", "PBEsol points that settle a minimum, and its search for lower states, in the DFT code, 3 runs (81 atoms): 44 to 73 s each on one H100.", "PBEsol points that settle a saddle, and its search for lower states, in the DFT code, 4 runs (81 atoms): 45 to 64 s each on one H100.", "PBEsol single point of a clean slab, with the search for lower states, in the DFT code (80 atoms): 527 s on 16 vCPUs (AMD EPYC).", "PBEsol states of a free atom in the DFT code (1 atoms): 58 s on 8 vCPUs (AMD EPYC).", "PBEsol single points for the adatom's vibrations in the DFT code, 6 runs (81 atoms): 22 to 31 s each on one H100.", "r²SCAN+rVV10 single point of a clean slab, with the search for lower states, in the DFT code (80 atoms): 101 s on one H100.", "r²SCAN+rVV10 states of a free atom in the DFT code (1 atoms): 150 s on 8 vCPUs (AMD EPYC).", "r²SCAN+rVV10 points that settle a minimum, and its search for lower states, in the DFT code, 3 runs (81 atoms): 144 to 184 s each on one H100.", "r²SCAN+rVV10 points that settle a saddle, and its search for lower states, in the DFT code, 4 runs (81 atoms): 131 to 174 s each on one H100.", "RPBE relaxation of a bulk metal in the DFT code (1 atoms): 8 s on 8 vCPUs (AMD EPYC).", "RPBE relaxation of a clean slab, 2 runs (80 atoms): 337 to 969 s each on 16 vCPUs (AMD EPYC).", "RPBE single point of a clean slab, with the search for lower states, in the DFT code (80 atoms): 1,396 s on 16 vCPUs (AMD EPYC).", "RPBE states of a free atom in the DFT code (1 atoms): 18 s on 8 vCPUs (AMD EPYC).", "RPBE points that settle a minimum, and its search for lower states, in the DFT code, 3 runs (81 atoms): 66 to 82 s each on one H100.", "RPBE points that settle a saddle, and its search for lower states, in the DFT code, 4 runs (81 atoms): 73 to 86 s each on one H100."]}